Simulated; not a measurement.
{"formula": "Ag2Bi2Al2S3Cl8", "space_group": "P-62c", "property": "surface energy and band edges", "of": {"face": "(0 0 0 1)", "termination": "Cl, with Al at 2.11 Å beneath it as cut"}, "method": {"name": "r²SCAN+rVV10 on a slab, with HSE06 for the band edges that are marked so", "program": "dft", "known_error": "In our tests on ten faces, ionisation energies were on average 0.4 eV off in HSE06 and 0.8 in r²SCAN, and up to 1.1 and 1.7 too low (MgO), and seven faces' affinities 0.3 and 0.4 eV off on average, and up to 0.9 and 1.2; the surface energy is untested."}, "notes": ["Layers, chains or molecules can stay where the learned potential left them, with forces under the limit, so the outer atoms' moves are unsure.", "The cut isn't flat, but goes round some atoms.", "The cut breaks no bond between nearest neighbours.", "The slab is bare and stoichiometric. A learned potential (PET-OMat) chose its cut and starting positions, from which r²SCAN+rVV10 relaxed it, with its middle held. A reconstruction may have been missed.", "The remaining notes are on the crystal's structure and ground state.", "r²SCAN+rVV10 puts Cu's and Ag's filled d levels too high, so such a compound's gap is typically 1 to 2 eV too narrow, and can close.", "With spin–orbit coupling a gap in r²SCAN+rVV10 is usually too narrow, so it needn't be nearer the real one than the gap without."], "caution": "The crystal's structure or ground state is in some doubt; see the notes after the results.", "structure": {"cell": {"a": 6.892, "c": 22.016}, "sites": [["Ag", "2b", 0, 0, 0.25], ["Ag", "2c", "1/3", "2/3", 0.25], ["Bi", "4f", "1/3", "2/3", 0.6709], ["Al", "4f", "1/3", "2/3", 0.0802], ["S", "6h", 0.3794, 0.0475, 0.25], ["Cl", "4f", "1/3", "2/3", 0.5157], ["Cl", "12i", 0.099, 0.7592, 0.1165]], "relaxed_in": "r²SCAN+rVV10", "starting_structure": "a calculated one from the Materials Project", "slab": {"atoms": 68, "thickness_A": 44.0, "surface_cell": {"a": 6.89, "b": 6.89, "gamma": 120.0}}}, "values": {"surface_energy_J_per_m2": 0.14, "cleavage_energy_meV_per_A2": 18.0, "ionisation_energy_eV": 6.89, "electron_affinity_eV": 4.75, "ionisation_energy_hse06_eV": 7.4, "electron_affinity_hse06_eV": 4.58, "gap_at_face_eV": 2.14, "tensile_surface_stress_averaged_over_directions_N_per_m": 0.0, "outer_atoms_move_out_from_slab_middle_A": {"Cl": 0.03}}, "ground_state": {"method": "r²SCAN+rVV10", "program": "dft", "energy_above_hull_meV_per_atom": 6, "magnetic_order": "none"}, "notes_on_the_results": {"notes": ["The values leave out spin–orbit coupling, which takes the crystal's gap from 2.14 to 1.39 eV, and can move both band edges.", "The remaining notes are on the crystal's structure and ground state.", "The ground state's band edges weren't searched for again with spin–orbit coupling, so its gap with that may be too wide."]}, "run_times": {"this_property": ["The learned potential PET-OMat, first guess at the structure, which DFT may not use (34 atoms): 8 s on 4 vCPUs (Intel Xeon).", "The learned potential PET-OMat, screening and relaxations of candidate slabs, 4 runs: from 3.6 min (at most 128 atoms, 1 face) to 18 min (at most 200 atoms, 9 faces) on 16 vCPUs (AMD EPYC), summing to 35 min.", "r²SCAN+rVV10 relaxation in a fixed cell, 7 runs (cell with vacuum): from 15 s (34 atoms, 9 k-points, 6 steps) to 3.9 min (136 atoms, 3 k-points, 11 steps) on 16 vCPUs, summing to 15 min.", "r²SCAN+rVV10 single point, 5 runs (34 atoms): from 14 s (4 k-points, cell with vacuum) to 52 s (15 k-points) on 4 vCPUs (Intel Xeon), summing to 3.0 min.", "r²SCAN+rVV10 single point, 6 runs (cell with vacuum): from 22 s (68 atoms, 9 k-points) to 52 s (136 atoms, 3 k-points) on 16 vCPUs (AMD EPYC), summing to 3.6 min.", "r²SCAN+rVV10 single point with band energies, 3 runs (cell with vacuum): from 97 s (68 atoms, 9 k-points, bands at 7 k-points) to 5.3 min (136 atoms, 3 k-points, bands at 10 k-points) on 16 vCPUs, summing to 11 min.", "r²SCAN+rVV10 single point with band energies, 2 runs (34 atoms, bands at 1 k-point): 23 s (9 k-points) and 26 s (16 k-points) on 4 vCPUs (Intel Xeon).", "HSE06 single point with band energies (34 atoms, 16 k-points, bands at 2 k-points): 88 s on 32 vCPUs (Intel Xeon).", "HSE06 single point (34 atoms, 4 k-points, cell with vacuum): 19 s on 16 vCPUs (AMD EPYC).", "Together these used 18 vCPU-hours.", "These runs were for 4 cuts of its faces together."]}}